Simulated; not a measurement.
{"property": "migration barrier of a dopant or an impurity", "host": "LaAlO3", "host_structure": "rhombohedral", "guest": "Cu", "defect": "interstitial Cu", "charge": 2, "unpaired_electrons": 1, "choice_of_charge": "A rough first look in r²SCAN tried the charges +2, +1 and 0, and set aside 0, for which it had no lowest form that held its carriers. This one was taken as the lowest of the rest over part of the gap. It needn't be the stable one at a given Fermi level.", "definition": "The highest point of the lowest path that was found on which the guest can travel without end in at least one direction, counted from the defect's lowest form (a form is a relaxed local minimum), at a fixed charge and spin. As for diffusion in equilibrium, the path needn't pass through that form, though a guest that starts there has to get out of it first. The guest may take a host atom's site while that atom stays beside it (within 3.3 Å for the lowest form, unless the path has a lower one, and about 4.7 Å on the way, or 0.3 Å more in the larger cell). It leaves out the energy to form the defect, and any trapping at others.", "method": "Plane-wave PAW DFT in our DFT code, on the host's r²SCAN lattice, with the supercell fixed and all atoms free. Forms were relaxed from many starts and joined by climbing-image elastic bands, in r²SCAN at 420 eV, in 80 sites with one mean-value k-point. The search then went on from its low forms and hops in 270 sites with the Γ point. In all it took 93 relaxations and 62 bands in r²SCAN. r²SCAN's barrier is from single points on the deciding structures, at 520 eV with one mean-value k-point. HSE06's adds to each of those the change from r²SCAN to HSE06 in the 80-site cell, where both relaxed the forms and the bands. HSE06 had no search of its own. The number of unpaired electrons was held, and a path on which it changes could be lower. A charged cell has a uniform background, and no correction, which would nearly cancel in a barrier. There is no zero-point, thermal, spin–orbit or added dispersion term.", "known_errors": "Against measured barriers of interstitials, r²SCAN missed 13 in covalent semiconductors, mostly silicon, by 0.11 eV on average (at worst 0.75 too low); 5 of H, Li and He in TiO₂, SnO₂ and In₂O₃ by 0.42 eV on average (at worst 1.15 too low); and 10 loosely measured ones, most in nitrides, by 0.43 eV on average (at worst 1.15 too low). HSE06 did about as well. None was of a halogen or in HfO₂, ZrO₂ or Al₂O₃, and a measured barrier can include trapping or be along a harder direction. The search can miss a lower form or path. A second one, with other random starts and twice the effort, moved 3 of 97 barriers by over 0.1 eV. VASP, on the same structures, came within 0.02 eV of 18 r²SCAN barriers of closed-shell defects in hosts with a gap, on average, and 0.11 at worst.", "migration_barrier_eV": {"r2SCAN": 2.04, "HSE06": 1.97}, "r2SCAN_barrier_is_for_travel": "in all three dimensions, to within about 0.05 eV", "directions": {"about": "These are r²SCAN's as relaxed, and those by extent count from form A. Directions and planes are in the conventional cell, and stand for their equivalents, which together may span more dimensions than one path does. All but the lowest had a lighter search, and so are upper bounds.", "r2SCAN_barriers_by_extent_of_travel_eV": {"along [2 1 1]": 2.02, "in all three dimensions": 2.02}}, "path": {"about": "Structures and energies here are r²SCAN's as relaxed, before the final single points, and energies count from form A. A letter stands for all of a form's copies by symmetry, and a hop may be taken either way. Up to five of the lowest forms are listed, with those on the path. Other atoms than those named may lie well off their sites.", "forms": {"A": {"r2SCAN_energy_eV": 0.0, "is": "Cu between the sites. Nearest to the guest are 4 O at 1.88 to 1.90 Å."}, "B": {"r2SCAN_energy_eV": 1.69, "is": "Cu between the sites. Nearest to the guest are 4 O at 1.78 to 2.07 Å."}, "C": {"r2SCAN_energy_eV": 1.73, "is": "Cu between the sites. Nearest to the guest are 4 O at 1.78 to 2.10 Å."}, "D": {"r2SCAN_energy_eV": 1.75, "is": "Cu between the sites. Nearest to the guest are 4 O at 1.78 to 2.08 Å."}}, "hops": [{"hop": 1, "between": ["A", "A"], "largest_moves": "Cu by 2.7 Å", "r2SCAN_energies_along_it_eV": [0.0, 0.07, 0.08, 0.99, 2.02, 0.84, 0.08, 0.07, 0.0], "is_the_highest": true, "its_moments_or_occupations_change_on_the_way": true}], "a_sequence_of_hops_that_repeats": [1], "at_the_highest_saddle": "Nearest to the guest are 5 O at 1.85 to 2.05 Å and 1 La at 2.25 Å."}, "r2SCAN_as_relaxed_by_sites_in_the_supercell_eV": {"80": 2.18, "270": 2.02, "80, for the larger cell's form and saddle": 2.18}, "structures": {"about": "The cells are the host's r²SCAN ones. The atoms are those within 4.5 Å of the guest, in Å from it, as r²SCAN relaxed them. The saddle needn't lie beside the lowest form.", "space_group": "R-3c (167)", "conventional_cell_ang": [[5.368, 0.0, 0.0], [-2.684, 4.649, 0.0], [0.0, 0.0, 13.11]], "supercell_ang": [[-8.052, -4.649, 13.11], [-8.052, 4.649, -13.11], [0.0, -9.297, -13.11]], "lowest_form": ["Cu 0.00 0.00 0.00", "O -0.10 -1.48 -1.16", "O 0.10 1.48 1.16", "O -1.43 -0.72 1.02", "O 1.43 0.72 -1.02", "La 1.73 -1.03 1.41", "La -1.73 1.02 -1.41", "Al -1.36 0.79 2.22", "Al 1.36 -0.79 -2.22", "Al -1.36 -2.36 0.00", "Al 1.36 2.37 0.00", "O 0.12 -2.95 1.11", "O -0.12 2.94 -1.11", "O -0.05 -0.18 3.27", "O 0.06 0.18 -3.28", "O -2.60 1.71 1.06", "O 2.60 -1.71 -1.06", "O -2.79 -1.67 -1.10", "O 2.79 1.67 1.10", "O -1.21 2.28 3.33", "O 1.22 -2.28 -3.33", "O -1.23 -3.90 -1.04", "O 1.23 3.90 1.04", "O -2.76 0.06 3.20", "O 2.77 -0.06 -3.20", "O 2.67 0.07 3.29", "O -2.67 -0.07 -3.29", "O -2.58 -3.15 1.16", "O 2.58 3.15 -1.16", "O -4.03 0.75 -1.07", "O 4.03 -0.75 1.07", "La -1.34 -2.34 3.30", "La -1.35 3.89 1.09", "La 1.35 -3.89 -1.09", "La 1.34 2.34 -3.30", "La 1.36 2.32 3.31", "La -1.36 -2.32 -3.31", "La -4.06 -0.77 1.08", "La 4.06 0.77 -1.09", "O 1.51 -2.39 3.38", "O -1.51 2.39 -3.38", "O -2.82 3.18 -1.19", "O 2.83 -3.18 1.19"], "highest_saddle": ["Cu 0.00 0.00 0.00", "O 1.85 0.00 0.00", "O -0.12 2.00 -0.12", "O -0.12 -2.00 0.12", "O -0.08 -0.54 -1.97", "O -0.08 0.54 1.97", "La -2.25 0.00 0.00", "Al 1.35 -1.65 -1.16", "Al 1.35 1.65 1.16", "La 1.27 1.60 -2.25", "La 1.27 -1.60 2.25", "O -1.81 1.55 -2.19", "O -1.81 -1.55 2.20", "Al -1.53 0.03 -3.25", "Al -1.53 -0.03 3.25", "Al -1.53 3.05 -1.12", "Al -1.53 -3.05 1.12", "O 2.54 2.57 0.11", "O 2.54 -2.57 -0.11", "O 2.58 -0.99 -2.34", "O 2.58 0.99 2.34", "O -2.90 -0.88 -2.21", "O -2.90 0.88 2.21", "O -2.94 2.39 0.05", "O -2.94 -2.39 -0.05", "O 0.92 -3.10 -2.19", "O 0.92 3.10 2.19", "La 4.08 0.00 0.00", "La -1.54 3.10 2.20", "La -1.54 -3.10 -2.20", "O -0.14 3.71 -2.23", "O -0.14 -3.71 2.23", "O -0.19 0.90 -4.27", "O -0.19 -0.90 4.27", "O -4.40 0.00 0.00"]}, "warnings_in_any_run_including_those_set_aside": {"cutoff_below_recommended": "The cutoff of 420 eV is below the recommended 500 eV.", "lost_moment": "An atom or the cell lost its initial magnetic moment.", "changed_spin": "The magnetic moment of an atom or the cell changed by 0.1 Bohr magnetons between two SCF runs.", "changed_orbitals": "An atom's p, d or f electrons moved to other orbitals or atoms between two SCF runs.", "neb_electronic_states": "The barrier may be based on energies from two different electronic states.", "neb_end_point": "The last end point is at least 0.049 eV higher than another geometry on the same side of the energy maximum, so the barrier from this end point is underestimated.", "barrier_in_doubt": "The path is highest at an end point, so it has no barrier, to the accuracy of force_tolerance."}, "run_times": ["a first look at one charge, with several r²SCAN relaxations side by side, in our DFT code (81 atoms): 254 s on 16 vCPUs (AMD EPYC).", "a stretch of the search, which is many r²SCAN relaxations and elastic bands, in our DFT code, 5 runs (81 to 271 atoms): 1,875 to 6,726 s each on 16 vCPUs (AMD EPYC).", "r²SCAN single point, in our DFT code, 2 runs (81 atoms): 16 to 28 s each on 16 vCPUs (AMD EPYC).", "r²SCAN single point, at the higher cutoff and on the finer mesh, in our DFT code, 4 runs (271 atoms): 211 to 256 s each on 16 vCPUs (AMD EPYC).", "relaxations in r²SCAN and then in HSE06, in our DFT code (81 atoms): 181 s on 16 vCPUs (AMD EPYC).", "elastic bands in r²SCAN and then in HSE06, with their ends' relaxations, in our DFT code, 3 runs (81 atoms): 1,822 to 2,224 s each on 16 vCPUs (AMD EPYC).", "HSE06 single point, in our DFT code (81 atoms): 150 s on 16 vCPUs (AMD EPYC)."]}